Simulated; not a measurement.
{"formula": "VCr2Ni9", "space_group": "P4/mmm", "property": "relaxed structure and formation energy", "method": {"name": "r²SCAN", "program": "dft", "known_error": "On magnetic metals in our tests, it missed measured formation enthalpies by 0.08 eV per atom and volumes by 2% on average. Its competing phases and elements may have used any of our builds. Put on one zero, their energies agreed within 0.13 meV per atom in nine of ten, but about one magnetic run in fifty ended in another state."}, "notes": ["A learned potential took the relaxation's first steps, and DFT finished it. No distortion of lower symmetry was looked for, except any that an order of spins or orbitals brings, so the crystal may be unstable against one.", "The hull is built from a list of measured and predicted phases of these elements, in the same method. Most of those were relaxed by a learned potential and then loosely by DFT, which in a few left the potential's cell as it was.", "In our tests the cohesive energies of 22 transition metals missed by 0.4 eV per atom on average, and a compound carries its elements' errors in proportion.", "The states at the Fermi level are averaged over about 0.1 eV.", "A label such as Ni1 counts that element's sites, in the structure's order.", "The formation energy is relative to bcc V, antiferromagnetic bcc Cr and ferromagnetic fcc Ni.", "Our list of phases has no other structure of this formula, so none was compared.", "r²SCAN puts the magnetic metals Cr, Fe and Co too low in energy beside many of their compounds, so one that has been made can seem unstable, most of all where that element is among its competing phases. In our tests, the formation energies of CoSb, Co₂P, Zr₂Co, HfCo₂, FeGe, FeSi and Cr₃Si lay about 0.1 to 0.2 eV per atom above measured ones, but those of Pt's alloys with Cr or Fe (CrPt₃, FePt, FePt₃ and Fe₃Pt) lay about as far below.", "r²SCAN can give a metal moments that are too large, or that the real one lacks, and can choose the wrong order."], "values": {"formation_energy_eV_per_atom": -0.057, "energy_above_hull_meV_per_atom": 17, "cohesive_energy_eV_per_atom": 4.52, "band_gap_eV": 0.0, "states_at_fermi_level_per_eV_per_atom": 0.62, "unenhanced_sommerfeld_coefficient_mJ_per_K2_per_mol_of_atoms": 1.47, "density_g_per_cm3": 8.61, "volume_Å3_per_atom": 10.98, "magnetic_order": "ferromagnetic", "kind_of_order_is_decided_in_this_method": true, "net_moment_μB_per_formula_unit": 5.44, "dimensions_of_bonding": 3, "is_polar": false, "nearest_neighbours_Å": {"Ni–Ni": 2.46, "V–Ni": 2.46, "Cr–Ni": 2.48}, "neighbours": {"V": "12 Ni (8 at 2.46 and 4 at 2.50 Å) [cuboctahedron]", "Cr": "12 Ni (4 at 2.48, 4 at 2.50 and 4 at 2.55 Å) [cuboctahedron]", "Ni1": "8 Ni at 2.46 Å and 4 V at 2.50 Å [cuboctahedron]", "Ni2": "4 Cr at 2.48 Å and 8 Ni (4 at 2.50 and 4 at 2.51 Å) [cuboctahedron]", "Ni3": "4 Cr at 2.50 Å and 8 Ni at 2.51 Å [cuboctahedron]", "Ni4": "2 V at 2.46 Å, 8 Ni (2 at 2.46, 4 at 2.50 and 2 at 2.51 Å) and 2 Cr at 2.55 Å [cuboctahedron]"}, "shortest_distances_of_other_pairs_Å": {"Cr–Cr": 3.47, "V–V": 3.53, "V–Cr": 3.55}, "lowest_mixture_of_other_formulas": [{"formula": "Ni", "share_of_atoms": 0.5}, {"formula": "VNi3", "space_group": "I4/mmm", "share_of_atoms": 0.333, "formation_energy_eV_per_atom": -0.223, "structure_is_from": "the Materials Project"}, {"formula": "Cr", "share_of_atoms": 0.167}], "energy_above_that_mixture_meV_per_atom": 17}, "structure": {"cell": {"a": 3.531, "c": 10.567}, "sites": [["V", "1a", 0, 0, 0], ["Cr", "2g", 0, 0, 0.3357], ["Ni", "1c", 0.5, 0.5, 0], ["Ni", "2e", 0, 0.5, 0.5], ["Ni", "2h", 0.5, 0.5, 0.3306], ["Ni", "4i", 0, 0.5, 0.1618]], "relaxed_in": "r²SCAN", "before_relaxation": {"source": "a calculated one from the Alexandria database", "space_group": "P4/mmm", "cell": {"a": 3.56, "c": 10.668}, "sites": [["V", "1a", 0, 0, 0], ["Cr", "2g", 0, 0, 0.3365], ["Ni", "1c", 0.5, 0.5, 0], ["Ni", "2e", 0, 0.5, 0.5], ["Ni", "2h", 0.5, 0.5, 0.3314], ["Ni", "4i", 0, 0.5, 0.1633]]}}, "run_times": {"relaxation_and_ground_state": ["The learned potential PET-OMat, first guess at the structure, which DFT may not use (12 atoms): 12 s on 4 vCPUs (Intel Xeon).", "r²SCAN single point, 6 runs (12 atoms): from 10 s (324 k-points, light settings) to 24 s (324 k-points, spin-polarised, light settings) on 4 vCPUs (AMD EPYC), summing to 1.8 min.", "r²SCAN single point, 14 runs (spin-polarised): from 12 s (12 atoms, 726 k-points) to 44 s (48 atoms, 96 k-points, light settings) on 16 vCPUs (AMD EPYC), summing to 5.3 min.", "r²SCAN relaxation (12 atoms, 288 k-points, spin-polarised, 5 steps): 14 s on 16 vCPUs (AMD EPYC).", "r²SCAN single point with band energies (12 atoms, 784 k-points, bands at 164 k-points, spin-polarised): 26 s on 16 vCPUs (AMD EPYC).", "Together these used 1.7 vCPU-hours."]}}